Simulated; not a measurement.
{"material": "amorphous Ge₂₉Te₇₁", "nominal_atomic_percent": {"Ge": 29.0, "Te": 71.0}, "how_its_cells_were_made": "A learned potential (a NEP) cooled 6 melts of about 100 atoms (starting temperature 1200 K) at 0.7 K/ps, under 0.3 GPa, and another, PET-MAD, annealed them. VASP, in r²SCAN+rVV10 without spin, then relaxed each glass's atoms and volume at 0 K. The melts were cooled under a load, which was chosen to bring six trial glasses near their measured densities. So fast a quench leaves more disorder than a real glass has, and the composition may really crystallise or unmix.", "cell": "Number 4 of 6. One cell's values scatter about the glass's.", "atoms_in_the_cell": {"Ge": 29, "Te": 71}, "structure": {"method": "A learned potential's quench, last relaxed in r²SCAN+rVV10 by our DFT code.", "cubic_cell_side_angstrom": 15.004, "positions_angstrom": {"Ge": [[13.59, 8.58, 13.79], [9.63, 12.12, 0.44], [1.7, 7.73, 0.73], [2.05, 11.26, 13.73], [6.41, 5.09, 7.41], [3.66, 3.53, 14.99], [5.19, 7.2, 1.79], [13.06, 2.86, 5.2], [13.52, 8.65, 9.74], [2.79, 12.84, 9.83], [2.31, 4.89, 7.65], [7.48, 14.66, 10.48], [8.52, 8.11, 10.06], [11.39, 8.96, 6.24], [9.43, 3.93, 0.74], [9.6, 1.87, 7.46], [1.78, 8.22, 6.14], [3.1, 4.1, 11.0], [10.0, 5.58, 6.76], [11.02, 7.18, 13.58], [13.65, 10.03, 5.97], [6.46, 11.49, 2.43], [3.75, 0.76, 8.7], [12.43, 13.66, 6.76], [10.26, 2.44, 11.69], [12.86, 13.21, 0.3], [6.68, 4.84, 9.98], [4.38, 0.9, 2.19], [9.17, 9.71, 0.81]], "Te": [[12.72, 14.29, 10.74], [7.14, 13.0, 0.4], [12.6, 10.39, 11.45], [11.58, 4.58, 2.01], [14.02, 0.29, 8.02], [10.46, 14.98, 5.58], [4.84, 9.79, 1.15], [3.06, 3.15, 2.56], [6.66, 0.6, 3.48], [9.75, 9.23, 12.42], [11.38, 7.72, 8.55], [7.89, 10.63, 9.29], [13.94, 1.6, 11.62], [10.92, 7.02, 4.6], [9.52, 1.34, 0.38], [5.9, 1.55, 7.48], [12.91, 1.63, 14.23], [5.87, 13.15, 4.48], [14.34, 4.95, 4.3], [5.46, 3.1, 11.52], [10.18, 0.38, 9.84], [0.71, 13.46, 13.33], [7.35, 6.48, 3.07], [2.59, 10.63, 5.18], [4.57, 11.57, 12.86], [14.94, 8.68, 4.16], [0.29, 9.79, 8.06], [9.86, 11.07, 6.07], [1.42, 10.49, 1.22], [10.95, 12.88, 13.38], [11.29, 11.91, 8.32], [8.12, 3.86, 5.76], [0.0, 1.16, 5.54], [9.14, 5.21, 13.5], [7.42, 8.84, 14.09], [6.99, 14.07, 7.91], [14.55, 6.45, 10.87], [3.09, 7.55, 13.49], [0.93, 9.25, 12.46], [4.81, 1.21, 14.65], [1.84, 2.63, 9.06], [1.68, 3.64, 13.18], [13.91, 12.42, 5.0], [12.25, 5.43, 12.01], [11.04, 13.03, 2.35], [6.19, 7.12, 11.17], [3.05, 13.82, 3.02], [3.24, 6.4, 9.58], [0.65, 14.23, 1.47], [8.27, 9.81, 3.28], [7.16, 3.9, 2.1], [5.25, 5.67, 14.58], [0.08, 1.95, 0.92], [2.84, 6.69, 2.86], [2.75, 13.77, 7.36], [14.46, 6.58, 0.59], [11.29, 2.04, 3.47], [8.15, 1.35, 12.97], [9.22, 4.3, 9.88], [11.82, 3.49, 7.49], [5.24, 8.54, 5.79], [4.25, 4.58, 5.93], [4.1, 10.62, 10.24], [7.48, 7.54, 7.11], [11.05, 7.93, 1.16], [7.7, 12.21, 11.57], [0.36, 12.42, 10.71], [4.71, 11.01, 7.01], [14.88, 5.63, 6.92], [13.6, 10.44, 0.83], [4.05, 14.76, 11.09]]}}, "density": {"method": "The volume that VASP's r²SCAN+rVV10 gave after the learned potential's quench.", "known_error": "It was about 4% under the measured density in 32 chalcogenide glasses and films.", "g_per_cm3": 5.49}, "thermal_conductivity": {"method": "Calculated by the harmonic theory of Allen and Feldman, in r²SCAN+rVV10 without spin, by our plane-wave PAW DFT code. That relaxed the cell's atoms again at its volume, to 0.003 eV/Å, and found its force constants by perturbation theory, at 300 eV and Γ. They were interpolated to 4×4×4 wavevectors. The long-ranged forces of the Born charges are left out in this cell, where the filled and empty levels at that k-point, which may be a defect's, lie within 0.5 eV, and the levels there are smeared by 0.05 eV. A mode's diffusivity sums its couplings to the others by the heat flux, and we gave that sum's delta function a Gaussian's standard deviation of 0.27 meV, which is four spacings of the lower half of the modes. The modes have Bose–Einstein statistics, and the structure is frozen at every temperature. Anharmonicity, the long free paths of sound waves, any electrons' heat and a film's interfaces are left out.", "known_error": "It usually reads low, and it failed its check on changes. For about 35 chalcogenide glasses and films at room temperature, it gave a median of about 0.75 of the measured value, and 0.6 to 1.15 for eight in ten. Most bulk selenides read about 0.7, as did Ge₂Sb₂Te₅, the best-measured film, while one laboratory's films and two Te-rich glasses mostly read high. It followed the changes among bulk Ge–Ga–Se glasses, but among like tellurides it did worse than assuming none. Other temperatures are unchecked, and many such glasses soften or crystallise below 600 K.", "at_300_k_w_per_m_k": 0.126, "along_x_y_and_z_at_300_k_w_per_m_k": [0.128, 0.135, 0.114], "by_temperature_w_per_m_k": {"100 K": 0.119, "150 K": 0.123, "200 K": 0.125, "250 K": 0.125, "300 K": 0.126, "400 K": 0.126, "500 K": 0.126, "600 K": 0.126}}, "run_times": ["r²SCAN+rVV10 relaxation, perturbation theory and Allen–Feldman sums in our DFT code (100 atoms): 2,955 s on 16 vCPUs (AMD EPYC)."]}